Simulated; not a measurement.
{"formula": "Tl2PrYSe4", "space_group": "P2/m", "property": "refractive index and optical absorption", "method": {"name": "r²SCAN+rVV10 by independent particles, moved to HSE06's gap, without excitons, local fields, phonons or spin–orbit coupling", "program": "our DFT code", "known_error": "We have no test with 4f electrons held in the core, and in our tests on 54 other crystals with direct gaps over 1.2 eV, it missed the refractive index measured below the gap by 3% on average."}, "notes": ["If p, d or f levels of Tl form a band edge, spin–orbit coupling mixes them, which can brighten a weak or forbidden transition, though not one that parity forbids, and can shrink the spread between polarisations. The 4f electrons of Pr are held in the core, so every transition from or to them is missing, and the real crystal can absorb light below these onsets.", "The onsets share the error of HSE06's gap. In our tests on six semiconductors with 4f electrons in the core, HSE06's gap was narrower than the measured one, mostly an edge of absorption, by 0.35 eV on average and by up to 0.6.", "Coordinates of k are in the reciprocal axes of the conventional cell.", "The remaining notes are on the crystal's structure and ground state.", "Pr is calculated as trivalent, with its 4f electrons held in the core, so their moment and levels are left out. Its PAW file is pslibrary's, regenerated with an added f projector that was set by agreement with VASP.", "The gap in r²SCAN+rVV10 is typically 20 to 30% too narrow, by our tests.", "The ground state's values with spin–orbit coupling are our DFT code's without it, plus the changes that VASP finds in r²SCAN, since our DFT code can't add it with our PAW files that hold 4f electrons in the core."], "caution": "Some of these results are doubtful; see the notes after them.", "structure": {"cell": {"a": 7.327, "b": 4.227, "c": 8.054, "beta": 107.62}, "sites": [["Tl", "1a", 0, 0, 0], ["Tl", "1e", 0.5, 0.5, 0], ["Pr", "1f", 0, 0.5, 0.5], ["Y", "1g", 0.5, 0, 0.5], ["Se", "2m", 0.2468, 0, 0.713], ["Se", "2n", 0.2726, 0.5, 0.2915]], "relaxed_in": "r²SCAN+rVV10", "starting_structure": "a calculated one from the Alexandria database"}, "values": {"refractive_index_at_long_wavelengths": 2.72, "electronic_permittivity": 7.41, "refractive_index_at_589_nm": 2.99, "refractive_index_at_589_nm_by_polarisation": {"along b": 2.95, "along a": 2.96, "perpendicular to the ab plane": 3.04}, "birefringence_at_long_wavelengths": 0.066, "birefringence_at_589_nm": 0.086, "abbe_number": null, "onset_of_direct_absorption_at_1_per_μm_eV": 2.69, "onset_above_band_gap_eV": 1.08, "onset_of_direct_absorption_at_10_per_μm_eV": 3.45, "direct_absorption_at_589_nm_per_μm": 0.048, "efficiency_of_an_ideal_solar_cell_0.5_μm_thick_by_direct_absorption_percent": 6.2}, "ground_state": {"method": "r²SCAN+rVV10", "program": "our DFT code", "energy_above_hull_meV_per_atom": 6, "magnetic_order_without_4f_moments": "none"}, "notes_on_the_results": {"notes": ["Every transition is moved up by 0.33 eV, which makes the least direct gap 1.76 eV, as in HSE06. The band gap in HSE06 is 1.60 eV, and without phonons nothing is absorbed between the two.", "The transition across r²SCAN+rVV10's least direct gap, at the zone-boundary point k = (0, 0, 0.5), is weak: its Kane energy 2|p|²/m is 0.04 eV, as a mean over polarisations. The first transition at that point whose mean Kane energy is 1 eV or more lies 1.74 eV higher.", "Direct absorption that is under 1 per μm, but can still matter in a thick piece, begins at the least direct gap of 1.76 eV.", "Some polarisation reaches 1 per μm at 2.61 eV, and at 2.81 eV all of them do, a spread of 0.20 eV. The first polarisation lies nearly perpendicular to the ab plane and the last at 5° from a, 80° apart.", "Up to 9 eV, the mean ε₂, smoothed by 0.1 eV, has peaks of 13 at 3.9 eV, 15 at 4.9 eV and 3.2 at 8.2 eV.", "Light of 589 nm lies above the direct gap, so the index there is the real part of a complex one, which we haven't tested and which can change fast with the wavelength. The mean index rises by 0.2632 from 656 to 486 nm, for an Abbe number of 7.5, which doesn't count, since the crystal absorbs at or near those wavelengths.", "Sunlight (AM1.5G) offers 25.5 mA/cm² above the band gap of 1.60 eV, of which a film 500 nm thick on a mirror, with no reflection at its front, absorbs 5.3 by direct transitions. With only the radiative loss of a perfect absorber with that gap, a film's efficiency would be 6.2%."]}, "run_times": {"this_property": ["Our DFT code, HSE06 single point with band energies (8 atoms, 72 k-points, bands at 3 k-points): 2.5 min on 16 vCPUs (Intel Xeon).", "Our DFT code, r²SCAN+rVV10 single point with independent-particle optics (8 atoms, 72 k-points, 36-point k-mesh for the optics, 109 bands, k·p interpolation between the k-points): 82 s on 4 vCPUs (Intel Xeon).", "Our DFT code, r²SCAN+rVV10 single point with independent-particle optics (8 atoms, 72 k-points, 1 k-point for the optics, 24 empty bands): 37 s on 4 vCPUs (Intel Xeon).", "Together these used 49 vCPU-minutes."]}}